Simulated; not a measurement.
{"formula": "Ta3Ru4", "space_group": "Pnma", "property": "electric field gradients and quadrupole couplings", "method": {"name": "r²SCAN", "program": "dft", "known_error": "In our tests on 74 crystals, 83 quadrupole couplings of various elements lay typically 10% from the measured ones, and within 25% four times in five, though small ones can be far off."}, "notes": ["The gradients are for atoms at rest. Vzz is the tensor's principal value of largest size. A coupling is the size of eQVzz/h, for the isotope's tabulated quadrupole moment Q (Stone, IAEA, INDC(NDS)-0833, 2021). A site's number counts its element's sites in the structure's order.", "Spin–orbit coupling is left out, which can move the gradients at and beside Ta. In our tests it moved some heavy elements' by next to nothing, and Bi's in Bi₂Se₃ by over half."], "caution": "Some of these results are doubtful; see the notes after them.", "values": {"sites": {"Ta1": {"Vzz_1e21_V_per_m2": 7.47, "asymmetry": 0.29, "isotope": "181Ta", "quadrupole_coupling_size_MHz": 573, "highest_NQR_line_MHz": 122}, "Ta2": {"Vzz_1e21_V_per_m2": -6.16, "asymmetry": 0.94, "isotope": "181Ta", "quadrupole_coupling_size_MHz": 472, "highest_NQR_line_MHz": 91.6}, "Ta3": {"Vzz_1e21_V_per_m2": 10.5, "asymmetry": 0.06, "isotope": "181Ta", "quadrupole_coupling_size_MHz": 808, "highest_NQR_line_MHz": 173}, "Ru1": {"Vzz_1e21_V_per_m2": -3.36, "asymmetry": 0.89, "Vzz_axis": "at 58° to its shortest bond (to Ta)", "isotope": "101Ru", "quadrupole_coupling_size_MHz": 37.3, "highest_NQR_line_MHz": 10.1}, "Ru2": {"Vzz_1e21_V_per_m2": -2.56, "asymmetry": 0.45, "Vzz_axis": "towards a neighbouring Ta", "isotope": "101Ru", "quadrupole_coupling_size_MHz": 28.4, "highest_NQR_line_MHz": 8.23}, "Ru3": {"Vzz_1e21_V_per_m2": 5.09, "asymmetry": 0.71, "Vzz_axis": "at 18° to its shortest bond (to Ta)", "isotope": "101Ru", "quadrupole_coupling_size_MHz": 56.6, "highest_NQR_line_MHz": 15.7}, "Ru4": {"Vzz_1e21_V_per_m2": -5.94, "asymmetry": 0.72, "Vzz_axis": "towards a neighbouring Ru", "isotope": "101Ru", "quadrupole_coupling_size_MHz": 66.0, "highest_NQR_line_MHz": 18.3}}}, "structure": {"cell": {"a": 5.425, "b": 4.358, "c": 18.376}, "sites": [["Ta", "4c", 0.0023, 0.25, 0.108], ["Ta", "4c", 0.164, 0.25, 0.534], ["Ta", "4c", 0.343, 0.25, 0.8102], ["Ru", "4c", 0.0011, 0.25, 0.3938], ["Ru", "4c", 0.17, 0.25, 0.9635], ["Ru", "4c", 0.3245, 0.25, 0.6677], ["Ru", "4c", 0.3729, 0.25, 0.2621]], "relaxed_in": "r²SCAN", "starting_structure": "a guess, made by putting other elements into another crystal's structure, and relaxing or resizing it with learned potentials"}, "ground_state": {"method": "r²SCAN", "program": "dft", "energy_above_hull_meV_per_atom": 10, "magnetic_order": "none"}, "notes_on_the_results": {"notes": ["At Ru2, a coarser mesh of k-points changes the gradient by 6%.", "By Löwdin's projections, Ru1's d orbitals hold 7.35 electrons, and dxy + dx²−y² − (dxz + dyz)/2 − dz² is −0.06, with z along the axis of Vzz; Ru3's d orbitals hold 7.36 electrons, and dxy + dx²−y² − (dxz + dyz)/2 − dz² is +0.06, with z along the axis of Vzz; Ru4's d orbitals hold 7.31 electrons, and dxy + dx²−y² − (dxz + dyz)/2 − dz² is −0.03, with z along the axis of Vzz. These counts move charge from anions to cations, so they compare only between sites with like neighbours, and to about 0.03 electron. A positive imbalance makes Vzz more positive, but uneven p orbitals, which aren't counted, often outweigh it.", "At Ta1, Ta2 and Ta3, a coarser mesh of k-points may change the gradient by up to a quarter, or by 0.04 × 10²¹ V/m² where it is small.", "Where the asymmetry is near 1, Vzz's sign and axis say little."]}, "run_times": {"this_property": ["r²SCAN single point with electric field gradients, 2 runs (28 atoms): 34 s (140 k-points) and 38 s (224 k-points) on 16 vCPUs (Intel Xeon).", "r²SCAN single point (28 atoms, 216 k-points): 62 s on 16 vCPUs (Intel Xeon).", "Together these used 36 vCPU-minutes."]}}